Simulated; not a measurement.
{"formula": "MnNbS4", "space_group": "P2/m", "property": "one free layer's structure and bands, and the energy to peel it off the crystal", "method": {"name": "r²SCAN+rVV10", "program": "dft", "known_error": "Layers with moments or a Hubbard U are all but untested against measurement, and in our tests of r²SCAN+rVV10 on others its exfoliation energies lay within the wide scatter of measurements for three crystals and 35% under the one measurement for a fourth, and of gapless layers only graphene has been compared, whose work function it put 0.3 eV too low."}, "notes": ["The layer's values leave out spin–orbit coupling.", "The free layer keeps the order of spins that it has within the crystal, and no other was tried.", "r²SCAN can give a metal moments that the real one lacks, so the layer's may be false, and so may the bands that it has with them.", "The shortest contact between the crystal's layers is S–S.", "The layer was relaxed with about 14 Å of vacuum between its images, keeping its symmetry, and wasn't tested for distortions or unstable vibrations. Its cell is converged to about 0.3% by its stress, with any steps made between relaxations in fixed cells.", "The space group and the ground state are the bulk crystal's, as are the sizes of the errors in the later notes, though their warnings about the method hold for the layer too.", "The remaining notes are on the crystal's structure and ground state.", "Without a U, r²SCAN+rVV10 can turn an insulating sulfide or selenide with moments into a metal, as r²SCAN did GaV₄S₈ in our tests, though most such metals had no gap in HSE06 either.", "r²SCAN+rVV10 can give a metal moments that are too large, or that the real one lacks, and can choose the wrong order."], "caution": "Some of these results are doubtful; see the notes after them.", "values": {"exfoliation_energy_meV_per_Å2": 20.0, "exfoliation_energy_meV_per_atom": 68, "exfoliation_energy_from_a_better_stacking_meV_per_Å2": 22.2, "layer_band_gap_eV": 0.0, "layer_states_at_fermi_level_per_eV_per_atom": 0.33, "layer_work_function_eV": 5.65, "layer_magnetic_order": "ferromagnetic", "layer_net_moment_μB_per_formula_unit": 3.81, "layer_thickness_between_outermost_nuclei_Å": 2.85, "layer_strain_when_freed_percent": 0.0, "layer_spacing_in_the_crystal_Å": 5.86, "shortest_contact_between_layers_Å": 3.56}, "structure": {"free_layer": {"layer_group_in_its_standard_setting": "p2/m11", "cell": {"a": 3.436, "b": 5.923, "gamma": 90.0}, "columns": ["element", "x", "y", "height_Å", "moment_within_its_sphere_μB"], "atoms": [["Mn", 0.0, 0.0, 0.0, 3.36], ["Nb", 0.5, 0.5, 0.0, 0.27], ["S", 0.0, 0.3187, -1.427, -0.04], ["S", 0.5, 0.8362, -1.384, -0.05], ["S", 0.5, 0.1638, 1.384, -0.05], ["S", 0.0, 0.6813, 1.427, -0.04]], "relaxed_in": "r²SCAN+rVV10"}, "bulk_crystal": {"cell": {"a": 5.923, "b": 3.436, "c": 6.152, "beta": 107.84}, "sites": [["Mn", "1a", 0, 0, 0], ["Nb", "1e", 0.5, 0.5, 0], ["S", "2m", 0.2433, 0, 0.756], ["S", "2n", 0.2391, 0.5, 0.2367]], "relaxed_in": "r²SCAN+rVV10", "starting_structure": "a calculated one from the Alexandria database"}}, "ground_state": {"method": "r²SCAN+rVV10", "program": "dft", "energy_above_hull_meV_per_atom": 81, "magnetic_order": "ferromagnetic"}, "notes_on_the_results": {"notes": ["By an estimate from runs of rigid layers, the crystal would gain 2.2 meV/Å² by sliding its layers to another stacking."]}, "run_times": {"this_property": ["r²SCAN+rVV10 single point, 11 runs (6 atoms, spin-polarised): from 13 s (160 k-points, cell with vacuum) to 51 s (1,920 k-points) on 16 vCPUs (AMD EPYC), summing to 5.7 min.", "r²SCAN+rVV10 relaxation in a fixed cell, 3 runs (6 atoms, 160 k-points, spin-polarised, cell with vacuum): from 16 s (5 steps) to 22 s (4 steps) on 16 vCPUs (AMD EPYC), summing to 58 s.", "r²SCAN+rVV10 single point with band energies, 2 runs (6 atoms, 160 k-points, spin-polarised, cell with vacuum): 14 s (bands at 12 k-points) and 21 s (bands at 170 k-points) on 16 vCPUs (AMD EPYC).", "Together these used 1.9 vCPU-hours."]}}